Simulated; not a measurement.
{"formula": "Hf2NiIr3Si4", "space_group": "P-4m2", "property": "optical response and colour of a metal", "method": {"name": "r²SCAN", "program": "dft", "known_error": "In our tests on 21 metals, its reflectance near 633 nm missed the measured one by 4 percentage points in the median, but by 19 to 28 in copper, TiN and AuAl₂, and in an earlier test by 38 in VN."}, "notes": ["The spectrum is that of independent particles, without local fields or spin–orbit coupling. The free electrons' damping isn't calculated, but taken as 0.1 eV. The transitions between bands are smeared by 0.1 eV, and their lifetimes, which would smooth peaks and dips, are left out.", "A reflectance is a flat surface's at normal incidence, and the colour is that of its mirror reflection in daylight. They and ε are means over polarisations. The film is free-standing and has that mean ε, and the sunlight is AM1.5G. The sphere is far smaller than the wavelength, and a value for a range is a mean over photon energy.", "The lowest plasmon is taken as the first energy at which ε₁ rises through zero with an ε₂ under 2, or under 5 if that zero is sharp. The strongest peak of energy loss can lie far higher. Over 8 eV ε₁ often grazes zero, so the plasmon can be many eV wide, and another zero could have counted. Its energy hasn't been tested against measurement."], "values": {"unscreened_plasma_energy_of_free_electrons_eV": 3.8, "least_unscreened_plasma_energy_over_polarisations_eV": 3.25, "polarisation_of_plasmon_and_onset": "across c", "lowest_plasmon_eV": 21.75, "interband_onset_eV": null, "reflectance_percent": {"450 nm": 46, "550 nm": 47, "633 nm": 51, "650 nm": 51}, "permittivity_at_633_nm": {"ε1": 1.1, "ε2": 18}, "interband_ε2": {"0.5 eV": 57, "0.75 eV": 41, "1 eV": 24, "1.25 eV": 25, "1.5 eV": 27, "2 eV": 17, "3 eV": 12, "5 eV": 9.1}, "colour_CIELAB": {"L*": 75, "a*": 3, "b*": 3, "C*": 4}, "sunlight_absorbed_by_an_opaque_piece_percent": 46, "daylight_through_a_10_nm_film_percent": 29, "width_of_hyperbolic_range_eV": 0.0, "absorption_of_a_small_sphere_in_water_um2_per_um3": {"400 to 700 nm": 16, "700 to 1350 nm": 5.7}, "mean_interband_ε2_from_800_to_2500_nm": 33}, "structure": {"cell": {"a": 3.778, "c": 10.551}, "sites": [["Hf", "2g", 0, 0.5, 0.2236], ["Ni", "1a", 0, 0, 0], ["Ir", "1b", 0.5, 0.5, 0], ["Ir", "2g", 0, 0.5, 0.6412], ["Si", "1c", 0.5, 0.5, 0.5], ["Si", "1d", 0, 0, 0.5], ["Si", "2g", 0, 0.5, 0.8633]], "relaxed_in": "r²SCAN", "starting_structure": "a calculated one from the Alexandria database"}, "ground_state": {"method": "r²SCAN", "program": "dft", "energy_above_hull_meV_per_atom": 81, "magnetic_order": "none"}, "notes_on_the_results": {"notes": ["The free electrons' plasma energy is 3.80 eV (4.1 across c and 3.2 along c). The plasmon is given for light polarised across c, where the crystal conducts best. That polarisation's ε₁ first rises through zero at 1.08 eV, but with an ε₂ of 14 that is too damped to count as a plasmon. The lowest zero that is sharp, or has little loss, is the plasmon at 21.75 eV.", "For light polarised across c, the ε₂ of the transitions between bands is already over 1 at 0.3 eV, the lowest energy that is looked at, so no onset is given. A clear window, in which it stays under 1 just above the plasmon, is looked for only where the plasmon lies under 5 eV.", "At 633 nm, by axis, ε is 3.7 + 18i across c and −4.1 + 16i along c. Depending on the polarisation, it reflects 49% across c and 56% along c, a contrast of 7 points.", "The absorption of a small sphere of it in water has no strong, clear peak between 0.5 and 5 eV, but rises to 41 μm² per μm³ by 5 eV. The sphere's plasmon needs ε₁ near −3.5 and a small ε₂.", "From 1.08 eV to 2.31 eV, ε₁ is negative for one polarisation and positive for another, and that is the widest of several such stretches. But to count as hyperbolic it has to be larger in size than ε₂ in both, and no such range is 0.05 eV wide. Within that stretch it comes nearest at 1.43 eV, where ε is 11 + 24i across c and −15 + 33i along c."]}, "run_times": {"this_property": ["r²SCAN single point with independent-particle optics (10 atoms, 384 k-points, 192-point k-mesh for the optics, 147 bands, k·p interpolation between the k-points): 73 s on 4 vCPUs (AMD EPYC)."]}}